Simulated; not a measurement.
{"formula": "Na3Pd5F12", "space_group": "C2/m", "property": "relaxed structure and formation energy", "method": {"name": "r²SCAN", "program": "dft", "known_error": "On oxides and halides in our tests, it missed measured formation enthalpies by 0.07 eV per atom and volumes by 1% on average. Its competing phases and elements may have used any of our builds. Put on one zero, their energies agreed within 0.13 meV per atom in nine of ten, but about one magnetic run in fifty ended in another state."}, "notes": ["The hull is built from a list of measured and predicted phases of these elements, in the same method. Most of those were relaxed by a learned potential and then loosely by DFT, which in a few left the potential's cell as it was.", "In our tests the cohesive energies of 22 transition metals missed by 0.4 eV per atom on average, and a compound carries its elements' errors in proportion.", "The states at the Fermi level are averaged over about 0.1 eV.", "A label such as Na1 counts that element's sites, in the structure's order.", "The formation energy is relative to bcc Na, fcc Pd (ferromagnetic in r²SCAN, unlike the real metal; the moments lower that metal by about 10 meV per Pd atom) and F₂ molecules.", "Our list of phases has no other structure of this formula, so none was compared.", "Without a U, r²SCAN can turn an insulating oxide or halide with moments into a metal.", "r²SCAN can give a metal moments that are too large, or that the real one lacks, and can choose the wrong order."], "caution": "Some of these results are doubtful; see the notes after them.", "values": {"formation_energy_eV_per_atom": -1.807, "energy_above_hull_meV_per_atom": 56, "cohesive_energy_eV_per_atom": 3.52, "band_gap_eV": 0.0, "states_at_fermi_level_per_eV_per_atom": 0.09, "unenhanced_sommerfeld_coefficient_mJ_per_K2_per_mol_of_atoms": 0.21, "density_g_per_cm3": 4.84, "volume_Å3_per_atom": 14.22, "magnetic_order": "ferromagnetic", "kind_of_order_is_decided_in_this_method": false, "net_moment_μB_per_formula_unit": 3.0, "dimensions_of_bonding": 3, "is_polar": false, "nearest_neighbours_Å": {"Pd–F": 1.97, "Na–F": 2.25}, "neighbours": {"Na1": "8 F (2 at 2.41, 4 at 2.47 and 2 at 2.49 Å) [NaF₈ cube]", "Na2": "6 F (2 at 2.25, 2 at 2.27 and 2 at 2.44 Å)", "Pd1 and Pd3": "4 F at 1.97 to 2.01 Å [PdF₄ square, angles 85 to 93°]", "Pd2": "6 F (2 at 2.19, 2 at 2.20 and 2 at 2.32 Å) [PdF₆ octahedron, angles 76 to 104°]", "F1": "1 Pd at 1.97 Å and 3 Na (2 at 2.27 and 1 at 2.41 Å)", "F2": "3 Pd (1 at 2.01 and 2 at 2.20 Å) and 1 Na at 2.49 Å", "F3": "3 Pd (1 at 1.98 and 2 at 2.32 Å)", "F4": "1 Pd at 1.97 Å and 2 Na at 2.25 Å", "F5": "2 Pd at 2.00 and 2.19 Å (122° apart) and 2 Na at 2.44 and 2.47 Å"}, "shortest_distances_of_other_pairs_Å": {"Na–Na": 3.35, "Na–Pd": 3.48, "Pd–Pd": 3.48}, "lowest_mixture_of_other_formulas": [{"formula": "Na2PdF4", "space_group": "P2_1/c", "share_of_atoms": 0.525, "formation_energy_eV_per_atom": -2.337, "structure_is_from": "the Materials Project"}, {"formula": "PdF2", "space_group": "Pa-3", "share_of_atoms": 0.45, "formation_energy_eV_per_atom": -1.412, "structure_is_from": "the Materials Project"}, {"formula": "Pd", "share_of_atoms": 0.025}], "energy_above_that_mixture_meV_per_atom": 56}, "structure": {"cell": {"a": 12.934, "b": 6.958, "c": 6.72, "beta": 109.87}, "sites": [["Na", "2a", 0, 0, 0], ["Na", "4h", 0, 0.2592, 0.5], ["Pd", "2b", 0, 0.5, 0], ["Pd", "4e", 0.25, 0.25, 0], ["Pd", "4i", 0.23, 0, 0.4648], ["F", "4i", 0.0686, 0, 0.3806], ["F", "4i", 0.2043, 0, 0.1529], ["F", "4i", 0.243, 0, 0.7676], ["F", "4i", 0.3901, 0, 0.5298], ["F", "8j", 0.0714, 0.293, 0.8846]], "relaxed_in": "r²SCAN", "before_relaxation": {"source": "a calculated one from the Materials Project", "space_group": "C2/m", "cell": {"a": 13.284, "b": 6.948, "c": 6.89, "beta": 108.38}, "sites": [["Na", "2a", 0, 0, 0], ["Na", "4h", 0, 0.2601, 0.5], ["Pd", "2b", 0, 0.5, 0], ["Pd", "4e", 0.25, 0.25, 0], ["Pd", "4i", 0.2344, 0, 0.4764], ["F", "4i", 0.0764, 0, 0.3969], ["F", "4i", 0.2137, 0, 0.1699], ["F", "4i", 0.2451, 0, 0.7761], ["F", "4i", 0.3919, 0, 0.5402], ["F", "8j", 0.0738, 0.2891, 0.8889]]}}, "notes_on_the_results": {"notes": ["DFT reaches this structure both by itself and after a learned potential has taken the relaxation's first steps. No distortion of lower symmetry was looked for, except any that an order of spins or orbitals brings, so the crystal may be unstable against one.", "Through its 8 F, Na1 shares edges with 4 Na and 8 Pd. Through its 6 F, Na2 shares edges with 4 Na, and corners with 8 Pd. Through its 4 F, Pd1 shares edges with 2 Na, and corners with 4 Na and 4 Pd (Pd–F–Pd 122°). Through its 6 F, Pd2 shares edges with 2 Na and 2 Pd, and corners with 2 Na and 6 Pd (Pd–F–Pd 121 to 131°). Through its 4 F, Pd3 shares an edge with 1 Na, and corners with 4 Na and 4 Pd (Pd–F–Pd 121 to 131°).", "The PdF₂ in the mixture lies 2 meV per atom below its usual form, which is in space group P4_2/mnm (COD 2310524).", "The magnetic order is undecided, since the lowest states are too close to rank with confidence.", "It has no gap, as the valence and conduction bands overlap, by at least 0.25 eV."]}, "run_times": {"relaxation_and_ground_state": ["The learned potential PET-MAD, first guess at the structure, which DFT may not use (20 atoms): 18 s on 4 vCPUs (AMD EPYC).", "r²SCAN single point, 22 runs (spin-polarised): from 4 s (20 atoms, 72 k-points, light settings) to 7.1 min (80 atoms, 84 k-points) on 16 vCPUs, summing to 19 min.", "r²SCAN single point (20 atoms, 72 k-points, light settings): 23 s on 4 vCPUs (Intel Xeon).", "r²SCAN relaxation, 4 runs (spin-polarised): from 35 s (20 atoms, 48 k-points, 6 steps) to 2.5 min (40 atoms, 45 k-points, 5 steps) on 16 vCPUs, summing to 5.0 min.", "r²SCAN single point with band energies, 4 runs (20 atoms, 336 k-points, spin-polarised): from 22 s (bands at 45 k-points) to 1.7 min (bands at 55 k-points) on 16 vCPUs, summing to 4.0 min.", "Together these used 7.6 vCPU-hours."]}}